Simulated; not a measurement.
{"step": "CH3* + O* → CH2* + OH*", "face": "Mo(321)", "about": "Part of a network of reactions for the thermal atomic layer deposition of Mo on itself. The slab was cut from the crystal at rev-vdW-DF2's lattice (a = 3.149 Å), and is 8.2 Å thick, with its lowest 45% of atoms held. It has narrow (110) terraces, between close-packed steps. In rev-vdW-DF2's tests of this slab with Cl, CO and an adatom, a finer k-mesh than the energies' moved an energy of adsorption by up to 0.02 eV (0.9%), a wider cell (where the site was the same) by 0.010 eV (0.5%), and more held layers by 0.007 eV (0.4%), where the percentages are of those energies' mean size.", "method": "Plane-wave PAW DFT in our DFT code. rev-vdW-DF2 made the structures and vibrations, from starts that learned potentials proposed, and r²SCAN+rVV10, optB88-vdW and RPBE are single points on those structures. optB88-vdW is close kin to rev-vdW-DF2, so their agreement shows little, and RPBE has no dispersion, so it binds large fragments too weakly. A star marks what is adsorbed. Each fragment is alone in its cell on a clean face, where a film that grows is crowded and rough. Energies are electronic, with no zero-point energy unless they say so. The slab is Mo66, with its lowest 30 atoms held, in a cell of 1.11 nm² by 25 Å, with a dipole correction. Its k-mesh is 2×2 shifted for structures and 3×3 for energies, which are extrapolated from a Gaussian smearing of 0.2 eV. Each energy had a search for lower electronic states. rev-vdW-DF2's also tested for a magnet, and the other methods have spin only where it found one. Wavenumbers are with the slab held still, so by the reduced mass the stretch of a bond to one of its atoms is too low, by up to about half where that atom is much the lighter. Reactants and products are each at their lowest found, and apart, from runs that aren't among those timed here. Atoms count as bonded within 1.22 times the sum of their covalent radii plus 0.1 Å, and hollows of different stacking aren't told apart.", "search": "The learned potential PET-MAD began 18 scans and 40 guesses with the bonds half made, and refined the lowest, which it also tried at 24 other places. Another learned potential climbed from 32 copies of the lowest tops. DFT tried 4 of the lowest paths, and a lower one may exist. Moves between sites and conformers are taken to be faster than the step. One calculator jumped between all these structures, which is the likely cause of any warning on its trajectory's energy.", "known_errors": ["Against 15 barriers of small molecules on Ru, Rh, Ir and NiAl, derived from measurements (three are those of functionals that match molecular beams, one of them RPBE), the mean absolute error was 0.41 eV (46% of the mean size) in rev-vdW-DF2, 0.50 (55%) in r²SCAN+rVV10, 0.35 (39%) in optB88-vdW and 0.16 (18%) in RPBE. On average rev-vdW-DF2 put the 7 from the gas 0.56 eV (77%) too low, the 5 splittings on the surface 0.29 eV (31%) too low and the 3 recombinations 0.28 eV (22%) too high. In rev-vdW-DF2, 29 differences between them of over 0.2 eV (0.87 on average) were 58% off, and 86% had the right sign. So rev-vdW-DF2 missed our pass mark (0.2 eV and 25%, with differences under 50% off and 85% right in sign). RPBE met it. Trends between faces are barely tested. No measured case had a halogen, a precursor or a large ligand, or was on Mo or a silicide.", "A random 162 steps were searched again on PET-MAD alone, about three times as hard and from another seed. In rev-vdW-DF2 its top was over 0.1 eV lower (about 14% of a typical barrier) in 24, and that much higher in 11. Only 10 of the lower ones were converged saddles that lead to the products, and those were at most 0.5 eV lower.", "As a test of the program alone, VASP made r²SCAN+rVV10 single points on the same structures for 1099 steps of smaller fragments without spin. Its barriers differed from our DFT code's by a mean 0.004 eV (0.6% of their mean size), and by at most 0.03."], "outcome": "The top is a saddle that was converged on DFT's forces, with a negative curvature along its mode. DFT relaxations from its two sides gave the structures before and after it. Those could stop at 0.05 eV/Å, so either may be a shelf and no true minimum.", "top_above_the_reactants_eV": {"rev-vdW-DF2": 1.42, "r²SCAN+rVV10": 1.5, "optB88-vdW": 1.46, "RPBE": 1.33, "range": "0.17 eV, 12% of their mean size (0.08 eV without RPBE)"}, "reaction_energy_eV": {"rev-vdW-DF2": 0.7, "r²SCAN+rVV10": 0.69, "optB88-vdW": 0.76, "RPBE": 0.71, "range": "0.07 eV, 10% of their mean size (0.07 eV without RPBE)", "signs": "agree"}, "rates": {"about": "By transition-state theory, at kT/h over the highest in free energy of the top and the two sides, with no tunnelling, diffusion or count of equivalent paths. Where two fragments meet, a constant is per site, and is to be multiplied by both coverages. The adsorbate's atoms vibrate harmonically on a rigid slab, with imaginary modes and those under 50 cm⁻¹ raised to that, which understates the entropy of what is loosely bound.", "°C": [200, 300, 400], "forward": {"rev-vdW-DF2_zero_point_change_to_the_top_eV": -0.12, "rev-vdW-DF2_prefactor_over_the_top_at_300_°C_per_s": "4.5e+12", "log10_rate_constant_per_s": {"rev-vdW-DF2": [-1.2, 1.2, 3.0], "r²SCAN+rVV10": [-2.1, 0.5, 2.3], "optB88-vdW": [-1.7, 0.9, 2.6], "RPBE": [-0.3, 2.0, 3.6], "range": [1.8, 1.5, 1.3], "range_without_RPBE": [0.9, 0.7, 0.7]}}, "backward": {"rev-vdW-DF2_zero_point_change_to_the_top_eV": -0.08, "rev-vdW-DF2_prefactor_over_the_top_at_300_°C_per_s": "4.1e+12", "log10_rate_constant_per_s": {"rev-vdW-DF2": [5.8, 7.0, 7.8], "r²SCAN+rVV10": [4.8, 6.2, 7.1], "optB88-vdW": [5.9, 7.1, 7.9], "RPBE": [6.8, 7.8, 8.5], "range": [2.0, 1.6, 1.4], "range_without_RPBE": [1.1, 0.9, 0.8]}}}, "in_rev-vdW-DF2": {"apart": {"CH3*": "C to 2 Mo", "O*": "O to 3 Mo", "CH2*": "C to 3 Mo; H to 1 Mo", "OH*": "O to 2 Mo"}, "along_the_path": {"before": {"eV_against_the_top_on_the_structures_mesh": -1.26, "parting_C1–H4_Å": 1.11, "forming_H4–O5_Å": 2.28, "bonded": "C to 2 Mo; O to 2 Mo"}, "top": {"eV_against_the_top_on_the_structures_mesh": 0.0, "parting_C1–H4_Å": 1.62, "forming_H4–O5_Å": 1.19, "bonded": "C to 2 Mo; H to 1 Mo; O to 2 Mo"}, "after": {"eV_against_the_top_on_the_structures_mesh": -0.56, "parting_C1–H4_Å": 3.07, "forming_H4–O5_Å": 0.97, "bonded": "C to 2 Mo; O to 2 Mo"}}, "at_the_top": {"bonds_to_the_slab_Å": {"C1–Mo(s)": [2.17, 2.18], "H4–Mo(s)": [1.95], "O5–Mo(s)": [1.99, 2.09]}, "own_bonds_Å": {"C1–H2": 1.11, "C1–H3": 1.1, "H4–O5": 1.19}, "bader_charge_e": -1.34, "bader_charges_e": {"C1": -0.74, "H2": 0.03, "H3": 0.02, "H4": 0.43, "O5": -1.08}, "work_function_eV": {"clean": 4.45, "with_it": 4.58}, "d_band_centre_of_the_bonded_atoms_when_clean_eV": -0.15, "largest_move_of_a_slab_atom_Å": 0.16, "wavenumbers_cm-1": "1366i 126 149 323 463 475 513 525 544 726 980 1274 1600 2899 2969", "structure_Å": "C1 0.00 0.00 1.82; H2 0.54 0.87 2.25; H3 -0.68 -0.45 2.57; H4 1.19 -1.08 2.01; O5 1.95 -1.91 1.61; Mo(s) -1.16 0.77 0.15; Mo(s) 0.76 -1.09 0.11; Mo(s) 2.76 -2.95 0.13"}}, "run_times": ["a search for a fragment's poses with the learned potential PET-MAD (70 atoms): 120 s on 16 vCPUs (Intel Xeon).", "a search for a step's saddles with the learned potential PET-MAD (71 atoms): 306 s on 16 vCPUs (AMD EPYC).", "rev-vdW-DF2 search for a saddle and its ends in our DFT code, with the learned potential PET-MAD choosing the steps, 2 runs (71 atoms): 290 to 743 s each on 16 vCPUs (AMD EPYC).", "rev-vdW-DF2 relaxation of a slab in our DFT code (66 atoms): 29 s on 16 vCPUs (AMD EPYC).", "rev-vdW-DF2 single point on a slab in our DFT code, with a search for lower electronic states, 3 runs (66 to 71 atoms): 16 to 908 s each on 16 vCPUs (AMD EPYC, Intel Xeon).", "r²SCAN+rVV10 single point on a slab in our DFT code, with a search for lower electronic states, 2 runs (66 to 71 atoms): 117 to 408 s each on 16 vCPUs (AMD EPYC, Intel Xeon).", "optB88-vdW single point on a slab in our DFT code, with a search for lower electronic states, 2 runs (66 to 71 atoms): 36 to 68 s each on 16 vCPUs (AMD EPYC).", "RPBE single point on a slab in our DFT code, with a search for lower electronic states, 2 runs (66 to 71 atoms): 34 to 60 s each on 16 vCPUs (AMD EPYC, Intel Xeon).", "searches for saddles and their ends with a learned potential, and not DFT (71 atoms): 16 s on one shared H100.", "rev-vdW-DF2 force constants of an adsorbate by finite differences in our DFT code (71 atoms): 430 s on 16 vCPUs (AMD EPYC)."]}